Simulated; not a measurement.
{"material": "amorphous Hf₀.₇Al₀.₃O₁.₁₃N₀.₄₈ on monolayer MoTe₂", "family": "amorphous insulators on monolayer channels", "design": {"channel": "MoTe2", "host": "Hf", "guest": "Al", "share": 0.3, "nitrogen": 0.3}, "what": "one periodic stack of amorphous Hf₀.₇Al₀.₃O₁.₁₃N₀.₄₈ and monolayer MoTe₂, with two interfaces", "formula": "Al17Hf40Mo12H8N29O66Te24", "method": "A stack is periodic, with one perfect trigonal prismatic sheet of 12 formula units between the two faces of a film of the insulator. The film was melted and quenched alone by the learned potential PET-MAD, with every mass set to 25 u, and four hydrogens on each face, which extra anions balance (two H₂O in an oxide). Restraints kept it within 21 Å, the anions apart, and each hydrogen on an anion near its face. That potential, with D3's dispersion, laid the sheet on the film and set the stack's height. Then r²SCAN+rVV10 relaxed its atoms for up to about eight steps at Γ, and r²SCAN at one other k-point lined up the sheet and the film's middle by the potentials at their atoms. The insulator's edges are medians over 6 cells of the glass alone, which PET-MAD quenched and r²SCAN relaxed. They are from PBE0 with 1/ε∞ of exact exchange, in one snapshot of PET-MAD's zero-point and 300 K vibrations. The sheet is cut from the 2H crystal, as r²SCAN+rVV10 relaxes that. Its edges are the free sheet's in HSE06, each moved as spin–orbit coupling moves r²SCAN's. The code is our DFT code, but for the crystal, the spin–orbit shifts and the glass's ε∞, which are VASP's.", "check_against_measurements": {"summary": "This method failed its check, against 20 barriers for holes by photoemission on MoS₂ and WS₂ of one or more layers. A change of insulator was 1.31 eV off (root mean square), where 0.5 was allowed and predicting no change gives 1.28. The values were 1.0 eV off, and the worst, one each of TiO₂ and ZnO, 2.5 eV. Three changes of channel on silica were 0.95 eV off, against 0.57. Six conduction edges by internal photoemission were from 0.4 eV too low to 1.4 eV too high. These figures are from before hydrogen was tethered to the anions in the melt. The channel's gap, which the barrier for electrons subtracts, is unchecked, as are the density, the permittivity and the bonds.", "properties": {}}, "caveats": ["The barriers rest on the dipoles of the film's faces, which the potential and the assumed amount of hydrogen set, and the standard errors leave that out. The potential feels no long-range field, and nothing keeps a film unpolarised. So a stack's barriers are for the film's middle, between faces whose own can differ by 2 eV. An insulator that is grown on a sheet may meet it quite differently, and its screening of the sheet's gap isn't included.", "A stack has a gap if r²SCAN gives it over 0.3 eV at its one k-point. The others are averaged in, and the mean is unsound if they are the majority.", "By our own rule, a cell is partly crystallised if its cations' strongest Bragg peak is over half a perfect crystal's. Glassy ones have 0.15 to 0.4 of it, and some lie between.", "The hybrid's gaps of these glasses can miss those of real films by about 2 eV either way. Silica's is 9.9 eV against a measured 8.9 (Afanas'ev and Stesmans, 2000).", "The quick quench leaves defects in some films, such as molecules of water, or silicon with under four anions."], "this_stack": {"electron_barrier_ev": 1.764, "hole_barrier_ev": 1.437, "r2scan_gap_at_one_k_point_ev": 1.495}, "mean_of_all_stacks": {"electron_barrier_ev": 1.468, "hole_barrier_ev": 1.733, "percent_with_a_gap": 100.0}, "partly_crystallised": false, "strongest_bragg_peak_of_the_cations": 0.25, "closest_pair_across_without_hydrogen": {"atoms": "Te–N", "angstrom": 3.06}, "hydrogens_on_no_anion": 0, "oxygens_with_two_or_more_hydrogens": 0, "quench_ps": 14.1, "structure_from_learned_potential": {"lattice_angstrom": [[12.271, 0.0, 0.0], [-6.135, 10.627, 0.0], [0.0, 0.0, 23.827]], "sites_fractional": [["Mo", 0.1541, 0.6718, 0.0843], ["Te", 0.8194, 0.3368, 0.0068], ["Te", 0.8205, 0.3373, 0.1586], ["Mo", 0.3222, 0.0071, 0.0829], ["Te", 0.9868, 0.6688, 0.0092], ["Te", 0.984, 0.6696, 0.1574], ["Mo", 0.1539, 0.1717, 0.0785], ["Te", 0.819, 0.8366, 0.0059], ["Te", 0.8195, 0.8379, 0.1575], ["Mo", 0.3205, 0.5045, 0.0823], ["Te", 0.9849, 0.1717, 0.0048], ["Te", 0.9884, 0.171, 0.1545], ["Mo", 0.4879, 0.8381, 0.0835], ["Te", 0.1545, 0.5069, 0.0086], ["Te", 0.1531, 0.5038, 0.1582], ["Mo", 0.4886, 0.337, 0.081], ["Te", 0.1549, 0.002, 0.0056], ["Te", 0.1533, 0.0094, 0.1551], ["Mo", 0.6531, 0.6717, 0.0821], ["Te", 0.3227, 0.3397, 0.005], ["Te", 0.3197, 0.3338, 0.1545], ["Mo", 0.8192, 0.0034, 0.0813], ["Te", 0.4861, 0.6724, 0.0069], ["Te", 0.4859, 0.6693, 0.1582], ["Mo", 0.6542, 0.1705, 0.0829], ["Te", 0.3207, 0.8381, 0.0088], ["Te", 0.3214, 0.8403, 0.1587], ["Mo", 0.8179, 0.502, 0.0831], ["Te", 0.4883, 0.1697, 0.0065], ["Te", 0.4903, 0.1742, 0.1588], ["Mo", 0.9861, 0.8384, 0.0818], ["Te", 0.6542, 0.5051, 0.0064], ["Te", 0.6517, 0.5045, 0.1575], ["Mo", 0.9866, 0.3393, 0.082], ["Te", 0.6514, 0.0029, 0.007], ["Te", 0.6559, 0.0047, 0.1584], ["Hf", 0.3221, 0.5455, 0.5598], ["O", 0.6618, 0.5834, 0.591], ["Hf", 0.0757, 0.9254, 0.341], ["O", 0.5646, 0.8989, 0.514], ["Hf", 0.5965, 0.129, 0.6947], ["Hf", 0.3988, 0.8904, 0.5385], ["Al", 0.2818, 0.9688, 0.6619], ["N", 0.2829, 0.1232, 0.4806], ["N", 0.9189, 0.1631, 0.8355], ["Hf", 0.3524, 0.3436, 0.6349], ["N", 0.8772, 0.7354, 0.5175], ["Al", 0.782, 0.6698, 0.4534], ["O", 0.7323, 0.6667, 0.8498], ["O", 0.4046, 0.2607, 0.3072], ["Hf", 0.6919, 0.0023, 0.5804], ["Hf", 0.1232, 0.8725, 0.8363], ["Al", 0.2431, 0.2086, 0.8222], ["N", 0.7243, 0.9705, 0.3557], ["Hf", 0.7099, 0.7953, 0.3363], ["O", 0.9664, 0.217, 0.5787], ["O", 0.7712, 0.4209, 0.5888], ["O", 0.2085, 0.3369, 0.3674], ["Hf", 0.5032, 0.5763, 0.4161], ["O", 0.1255, 0.7641, 0.8922], ["N", 0.1093, 0.4902, 0.6012], ["N", 0.6939, 0.7536, 0.4251], ["Hf", 0.6862, 0.9228, 0.4484], ["N", 0.2403, 0.4753, 0.7683], ["O", 0.0534, 0.0087, 0.531], ["O", 0.2523, 0.0607, 0.7133], ["N", 0.2901, 0.4722, 0.2646], ["O", 0.5003, 0.8828, 0.4047], ["Hf", 0.0527, 0.7337, 0.4682], ["N", 0.3173, 0.7533, 0.319], ["O", 0.5052, 0.1809, 0.759], ["O", 0.7505, 0.8997, 0.6239], ["N", 0.9766, 0.3575, 0.6895], ["Hf", 0.1527, 0.4586, 0.4117], ["Hf", 0.5792, 0.5945, 0.6686], ["O", 0.513, 0.91, 0.6167], ["Hf", 0.4023, 0.638, 0.3092], ["O", 0.5865, 0.751, 0.7064], ["Hf", 0.1442, 0.6655, 0.6281], ["O", 0.2583, 0.0764, 0.8306], ["O", 0.9577, 0.3149, 0.4185], ["Hf", 0.3892, 0.1461, 0.5536], ["O", 0.46, 0.5908, 0.841], ["N", 0.531, 0.4011, 0.6698], ["Al", 0.8216, 0.609, 0.8213], ["Hf", 0.9666, 0.7493, 0.7044], ["O", 0.4153, 0.7773, 0.7815], ["O", 0.7687, 0.2158, 0.753], ["O", 0.2665, 0.6662, 0.6823], ["N", 0.77, 0.2648, 0.3417], ["N", 0.1811, 0.2844, 0.6714], ["O", 0.8519, 0.5343, 0.8824], ["O", 0.0046, 0.0313, 0.6294], ["Hf", 0.3255, 0.6351, 0.8397], ["O", 0.2624, 0.1537, 0.6096], ["N", 0.1049, 0.6022, 0.4395], ["Hf", 0.8879, 0.8906, 0.5678], ["Hf", 0.4682, 0.83, 0.6978], ["O", 0.9099, 0.0839, 0.7217], ["Hf", 0.8385, 0.4176, 0.3988], ["O", 0.6937, 0.3331, 0.6917], ["O", 0.4393, 0.3782, 0.4099], ["O", 0.9771, 0.9211, 0.7365], ["O", 0.0526, 0.8852, 0.4256], ["N", 0.5507, 0.6133, 0.3359], ["Al", 0.8646, 0.1923, 0.7016], ["Hf", 0.855, 0.1585, 0.3626], ["O", 0.8827, 0.6134, 0.4227], ["Hf", 0.718, 0.0505, 0.7996], ["N", 0.6279, 0.9846, 0.7235], ["O", 0.5596, 0.8093, 0.2891], ["O", 0.1427, 0.8239, 0.6709], ["N", 0.4893, 0.0837, 0.5027], ["O", 0.9731, 0.4497, 0.7987], ["O", 0.637, 0.515, 0.467], ["N", 0.8827, 0.7701, 0.6349], ["Hf", 0.0967, 0.0756, 0.4516], ["O", 0.5731, 0.0164, 0.8444], ["Hf", 0.091, 0.3644, 0.8234], ["Hf", 0.9122, 0.1927, 0.4912], ["N", 0.9919, 0.9432, 0.8609], ["O", 0.3016, 0.9133, 0.8063], ["Al", 0.6562, 0.1783, 0.4848], ["Al", 0.3485, 0.0595, 0.7712], ["O", 0.1792, 0.1092, 0.3689], ["Al", 0.5615, 0.9316, 0.3323], ["N", 0.2696, 0.8502, 0.4721], ["Hf", 0.5641, 0.3685, 0.7489], ["Al", 0.3115, 0.2732, 0.3642], ["O", 0.1025, 0.4709, 0.3344], ["Hf", 0.1126, 0.1831, 0.5736], ["O", 0.7604, 0.1591, 0.6435], ["N", 0.7614, 0.9024, 0.7953], ["N", 0.9517, 0.5832, 0.6696], ["O", 0.3716, 0.7794, 0.887], ["N", 0.4007, 0.5353, 0.6393], ["O", 0.4052, 0.9716, 0.7024], ["O", 0.3859, 0.3113, 0.7862], ["O", 0.7036, 0.3317, 0.4579], ["Hf", 0.9021, 0.3411, 0.5981], ["Hf", 0.3559, 0.0372, 0.4367], ["O", 0.7429, 0.4755, 0.7779], ["Hf", 0.8736, 0.4338, 0.7282], ["Hf", 0.638, 0.7067, 0.7979], ["O", 0.9994, 0.221, 0.2967], ["Hf", 0.7962, 0.8864, 0.7052], ["O", 0.5027, 0.1973, 0.3965], ["O", 0.7373, 0.1184, 0.4415], ["O", 0.2368, 0.3344, 0.8535], ["N", 0.139, 0.8787, 0.2719], ["Al", 0.3731, 0.4509, 0.7954], ["O", 0.943, 0.3862, 0.5161], ["Al", 0.6198, 0.3449, 0.6231], ["O", 0.9374, 0.0865, 0.42], ["Hf", 0.0326, 0.5874, 0.859], ["O", 0.7507, 0.1806, 0.542], ["O", 0.5273, 0.5286, 0.7547], ["Hf", 0.1068, 0.1004, 0.6991], ["O", 0.0392, 0.6488, 0.5485], ["O", 0.5265, 0.1765, 0.6227], ["N", 0.9887, 0.7046, 0.7962], ["O", 0.2646, 0.9358, 0.3653], ["Al", 0.9444, 0.0304, 0.8044], ["O", 0.471, 0.5685, 0.5126], ["O", 0.1058, 0.1474, 0.7817], ["Al", 0.1484, 0.3717, 0.3041], ["O", 0.7559, 0.7024, 0.7317], ["Hf", 0.3087, 0.7519, 0.4048], ["Al", 0.5615, 0.4995, 0.534], ["O", 0.0956, 0.2227, 0.4914], ["O", 0.3125, 0.9629, 0.5899], ["Hf", 0.3172, 0.904, 0.2912], ["O", 0.6851, 0.4182, 0.3629], ["O", 0.2742, 0.3567, 0.5629], ["N", 0.8085, 0.9862, 0.5187], ["Hf", 0.8555, 0.6214, 0.5867], ["O", 0.894, 0.8525, 0.3232], ["Hf", 0.1769, 0.4534, 0.6835], ["N", 0.1481, 0.5171, 0.8734], ["O", 0.5034, 0.3436, 0.5602], ["N", 0.3515, 0.6052, 0.3994], ["N", 0.5086, 0.0379, 0.3014], ["Al", 0.5814, 0.3658, 0.4218], ["O", 0.2973, 0.7057, 0.5646], ["Al", 0.0869, 0.5315, 0.5183], ["Al", 0.424, 0.8908, 0.8339], ["O", 0.198, 0.4844, 0.4969], ["Hf", 0.5927, 0.2242, 0.3232], ["H", 0.3455, 0.4364, 0.2528], ["H", 0.0774, 0.8324, 0.2405], ["H", 0.9753, 0.1867, 0.259], ["H", 0.3773, 0.2612, 0.2693], ["H", 0.7962, 0.5055, 0.9144], ["H", 0.024, 0.9972, 0.8963], ["H", 0.9077, 0.8678, 0.8729], ["H", 0.9035, 0.1536, 0.8781]]}, "structure_after_r2scan": {"lattice_angstrom": [[12.271, 0.0, 0.0], [-6.135, 10.627, 0.0], [0.0, 0.0, 23.827]], "sites_fractional": [["Mo", 0.1361, 0.6774, 0.0841], ["Te", 0.7995, 0.3431, 0.0063], ["Te", 0.7989, 0.3414, 0.1588], ["Mo", 0.2991, 0.0101, 0.0821], ["Te", 0.9666, 0.6749, 0.0098], ["Te", 0.9645, 0.6762, 0.1571], ["Mo", 0.1355, 0.1774, 0.0774], ["Te", 0.7997, 0.8422, 0.005], ["Te", 0.7992, 0.843, 0.1577], ["Mo", 0.2976, 0.508, 0.0812], ["Te", 0.9641, 0.1786, 0.0057], ["Te", 0.9676, 0.1759, 0.153], ["Mo", 0.4693, 0.8459, 0.082], ["Te", 0.133, 0.513, 0.0071], ["Te", 0.1348, 0.5094, 0.1591], ["Mo", 0.4692, 0.3452, 0.08], ["Te", 0.1348, 0.0082, 0.0046], ["Te", 0.1333, 0.0162, 0.1553], ["Mo", 0.6357, 0.6758, 0.0814], ["Te", 0.3033, 0.3464, 0.0033], ["Te", 0.2991, 0.3395, 0.1536], ["Mo", 0.7963, 0.0061, 0.0806], ["Te", 0.4672, 0.677, 0.0066], ["Te", 0.4658, 0.6742, 0.156], ["Mo", 0.636, 0.1743, 0.0819], ["Te", 0.3004, 0.8432, 0.007], ["Te", 0.3044, 0.847, 0.1578], ["Mo", 0.7959, 0.506, 0.083], ["Te", 0.468, 0.175, 0.0063], ["Te", 0.469, 0.1788, 0.1562], ["Mo", 0.9663, 0.8461, 0.0816], ["Te", 0.6358, 0.5107, 0.0051], ["Te", 0.6311, 0.5086, 0.1581], ["Mo", 0.9668, 0.3479, 0.0821], ["Te", 0.6323, 0.0082, 0.0045], ["Te", 0.6358, 0.0091, 0.1583], ["Hf", 0.3292, 0.5462, 0.5589], ["O", 0.6652, 0.5754, 0.5868], ["Hf", 0.0826, 0.9232, 0.342], ["O", 0.5672, 0.8955, 0.5135], ["Hf", 0.5962, 0.1239, 0.6956], ["Hf", 0.4023, 0.8878, 0.5385], ["Al", 0.288, 0.9637, 0.6632], ["N", 0.287, 0.1219, 0.4817], ["N", 0.918, 0.1641, 0.8345], ["Hf", 0.36, 0.3477, 0.634], ["N", 0.8833, 0.7357, 0.5208], ["Al", 0.7885, 0.6693, 0.4555], ["O", 0.7355, 0.6668, 0.8548], ["O", 0.412, 0.2601, 0.3073], ["Hf", 0.6952, 0.0002, 0.5806], ["Hf", 0.1247, 0.8759, 0.8355], ["Al", 0.2422, 0.2159, 0.8257], ["N", 0.7307, 0.968, 0.3564], ["Hf", 0.717, 0.7934, 0.3363], ["O", 0.9668, 0.2115, 0.5795], ["O", 0.773, 0.4177, 0.5895], ["O", 0.214, 0.3329, 0.3682], ["Hf", 0.5087, 0.5738, 0.4146], ["O", 0.1216, 0.7674, 0.8923], ["N", 0.1103, 0.4844, 0.6016], ["N", 0.6988, 0.7511, 0.4252], ["Hf", 0.6877, 0.9188, 0.4482], ["N", 0.2434, 0.4664, 0.77], ["O", 0.0547, 0.0092, 0.5315], ["O", 0.2614, 0.0588, 0.714], ["N", 0.2985, 0.4651, 0.2647], ["O", 0.5043, 0.8814, 0.4033], ["Hf", 0.0603, 0.7316, 0.4697], ["N", 0.3266, 0.7531, 0.3152], ["O", 0.5057, 0.1799, 0.7601], ["O", 0.7592, 0.906, 0.6253], ["N", 0.974, 0.3501, 0.6888], ["Hf", 0.1592, 0.4578, 0.4115], ["Hf", 0.5958, 0.5974, 0.6649], ["O", 0.518, 0.9032, 0.6166], ["Hf", 0.4098, 0.6367, 0.3072], ["O", 0.6083, 0.7521, 0.7078], ["Hf", 0.1482, 0.6618, 0.6276], ["O", 0.26, 0.0838, 0.8325], ["O", 0.9623, 0.3137, 0.4183], ["Hf", 0.3907, 0.1418, 0.5548], ["O", 0.4658, 0.5914, 0.8378], ["N", 0.5383, 0.4021, 0.6695], ["Al", 0.823, 0.6227, 0.8125], ["Hf", 0.9736, 0.7464, 0.7064], ["O", 0.4113, 0.7725, 0.7806], ["O", 0.7693, 0.2119, 0.7527], ["O", 0.2642, 0.6547, 0.6829], ["N", 0.7762, 0.2621, 0.3437], ["N", 0.1865, 0.2865, 0.6699], ["O", 0.8516, 0.5386, 0.8786], ["O", 0.0104, 0.0258, 0.6305], ["Hf", 0.327, 0.6323, 0.8414], ["O", 0.2661, 0.1547, 0.6114], ["N", 0.1071, 0.5983, 0.4385], ["Hf", 0.8896, 0.8912, 0.5684], ["Hf", 0.4771, 0.8262, 0.6978], ["O", 0.9144, 0.0801, 0.7209], ["Hf", 0.8471, 0.4162, 0.4008], ["O", 0.6919, 0.3281, 0.6924], ["O", 0.4468, 0.376, 0.4091], ["O", 0.9942, 0.9236, 0.7356], ["O", 0.0617, 0.8855, 0.4276], ["N", 0.5567, 0.611, 0.335], ["Al", 0.8633, 0.1846, 0.7018], ["Hf", 0.8615, 0.1554, 0.3624], ["O", 0.888, 0.6123, 0.4252], ["Hf", 0.7195, 0.0482, 0.8006], ["N", 0.6286, 0.9814, 0.7253], ["O", 0.5698, 0.8089, 0.2887], ["O", 0.1447, 0.8212, 0.6682], ["N", 0.4908, 0.0801, 0.5027], ["O", 0.9723, 0.4507, 0.7978], ["O", 0.6419, 0.5127, 0.4663], ["N", 0.8604, 0.7576, 0.6419], ["Hf", 0.1014, 0.0742, 0.4525], ["O", 0.5737, 0.0114, 0.8449], ["Hf", 0.0936, 0.3595, 0.8268], ["Hf", 0.9168, 0.1916, 0.4909], ["N", 0.9971, 0.9501, 0.8604], ["O", 0.3055, 0.919, 0.8069], ["Al", 0.6586, 0.1743, 0.4844], ["Al", 0.3496, 0.0676, 0.7763], ["O", 0.1902, 0.1063, 0.37], ["Al", 0.5689, 0.9301, 0.3315], ["N", 0.2747, 0.8471, 0.4721], ["Hf", 0.5697, 0.3687, 0.7494], ["Al", 0.3188, 0.2715, 0.3641], ["O", 0.1104, 0.4688, 0.3338], ["Hf", 0.1159, 0.1839, 0.5746], ["O", 0.7596, 0.1542, 0.6439], ["N", 0.7714, 0.9053, 0.795], ["N", 0.9541, 0.5804, 0.6694], ["O", 0.373, 0.7792, 0.8868], ["N", 0.4211, 0.543, 0.6362], ["O", 0.4109, 0.9609, 0.6996], ["O", 0.3884, 0.3217, 0.7908], ["O", 0.7096, 0.3298, 0.4589], ["Hf", 0.9028, 0.3353, 0.5981], ["Hf", 0.3583, 0.0355, 0.4366], ["O", 0.7467, 0.4745, 0.7768], ["Hf", 0.8721, 0.4276, 0.7287], ["Hf", 0.6499, 0.7124, 0.8005], ["O", 0.0065, 0.218, 0.2967], ["Hf", 0.8128, 0.8832, 0.7042], ["O", 0.5098, 0.1948, 0.3978], ["O", 0.7423, 0.1149, 0.4418], ["O", 0.2012, 0.3059, 0.8675], ["N", 0.1508, 0.8898, 0.2705], ["Al", 0.393, 0.4683, 0.7849], ["O", 0.9469, 0.3827, 0.5161], ["Al", 0.6214, 0.3406, 0.6231], ["O", 0.9457, 0.0878, 0.42], ["Hf", 0.0293, 0.5898, 0.8571], ["O", 0.7537, 0.1776, 0.5418], ["O", 0.5447, 0.5349, 0.7516], ["Hf", 0.1185, 0.1019, 0.6983], ["O", 0.0424, 0.6445, 0.5486], ["O", 0.5283, 0.1728, 0.623], ["N", 0.9987, 0.708, 0.7942], ["O", 0.2679, 0.9214, 0.366], ["Al", 0.9505, 0.0374, 0.8036], ["O", 0.4739, 0.5652, 0.5108], ["O", 0.1121, 0.1536, 0.7795], ["Al", 0.1556, 0.3682, 0.3043], ["O", 0.7842, 0.7022, 0.7475], ["Hf", 0.3133, 0.7527, 0.4014], ["Al", 0.5615, 0.493, 0.5317], ["O", 0.1, 0.2225, 0.4925], ["O", 0.3162, 0.9602, 0.5903], ["Hf", 0.3252, 0.9043, 0.29], ["O", 0.6934, 0.4161, 0.3634], ["O", 0.2778, 0.3582, 0.5631], ["N", 0.8118, 0.9832, 0.5184], ["Hf", 0.8553, 0.6176, 0.5893], ["O", 0.9022, 0.8501, 0.3242], ["Hf", 0.1695, 0.446, 0.6847], ["N", 0.1489, 0.5208, 0.8721], ["O", 0.503, 0.339, 0.5605], ["N", 0.3575, 0.6054, 0.3972], ["N", 0.5159, 0.038, 0.3015], ["Al", 0.5893, 0.3648, 0.4218], ["O", 0.2994, 0.7028, 0.5654], ["Al", 0.0901, 0.5281, 0.5187], ["Al", 0.4241, 0.8883, 0.8326], ["O", 0.2038, 0.486, 0.4965], ["Hf", 0.6008, 0.2237, 0.3244], ["H", 0.3557, 0.4287, 0.2574], ["H", 0.0858, 0.8436, 0.24], ["H", 0.9807, 0.1847, 0.259], ["H", 0.3709, 0.2293, 0.2716], ["H", 0.7958, 0.5306, 0.9086], ["H", 0.0349, 0.0075, 0.8945], ["H", 0.9124, 0.8784, 0.8744], ["H", 0.905, 0.1538, 0.8773]]}, "definitions": "The barrier for holes is the channel's valence edge less the insulator's, and that for electrons is the insulator's conduction edge less the channel's. By our own rule, the glass's valence edge passes over one filled level for every 20 anions, which in oxides usually puts it 0.2 to 0.7 eV under the highest, and with nitrogen can put it further. Its conduction edge passes over up to as many empty levels that are spread over fewer than ten atoms.", "run_times": ["r²SCAN and HSE06 on the channel in our DFT code, 2 runs (3 to 12 atoms): 17 to 235 s each on 16 vCPUs (AMD EPYC, Intel Xeon).", "melt, quench and vibrations of the glass with PET-MAD, 6 runs (107 atoms): 2,194 to 2,642 s each on 4 vCPUs (AMD EPYC).", "r²SCAN relaxation of the glass in our DFT code, 6 runs (107 atoms): 105 to 337 s each on 16 vCPUs (AMD EPYC, Intel Xeon).", "levels of the glass in our DFT code, once with HSE06 and twice with dielectric-dependent PBE0, 6 runs (107 atoms): 525 to 742 s each on 16 vCPUs (AMD EPYC, Intel Xeon).", "melt and quench of the film with PET-MAD, 16 runs (160 atoms): 1,606 to 3,348 s each on 4 vCPUs (AMD EPYC, Intel Xeon).", "relaxation of the sheet on the film with PET-MAD and D3, 16 runs (196 atoms): 418 to 802 s each on 4 vCPUs (AMD EPYC, Intel Xeon).", "r²SCAN+rVV10 relaxation of the stack in our DFT code, 16 runs (196 atoms): 125 to 817 s each on 16 vCPUs (AMD EPYC, Intel Xeon)."]}